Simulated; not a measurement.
{"formula": "Y2ScGa9", "space_group": "P4/mmm", "property": "plasma frequency and Fermi velocity", "method": {"name": "r²SCAN", "program": "The DFT code and BoltzTraP2 26.3.1", "known_error": "In our tests on 28 metals, its plasma frequencies missed the measured ones by 13% in the median and were mostly too high, most of all in the magnets Fe and FeSn, at 1.7 and 2.6 times the measured."}, "notes": ["BoltzTraP2 interpolated the bands from 11264 irreducible k-points. The sums over the Fermi surface are at 300 K, without spin–orbit coupling. The plasma frequency is Drude's, unscreened. All electrons are taken to have one mean free path λ, which isn't calculated. Correlations that make electrons heavier are left out."], "values": {"plasma_frequency_eV": 6.38, "rms_fermi_velocity_1e5_m_per_s": 8.27, "resistivity_times_mean_free_path_1e-16_ohm_m2": 10.8, "lowest_plasma_frequency_eV": 6.36, "highest_plasma_frequency_eV": 6.39, "resistivity_times_mean_free_path_along_best_axis_1e-16_ohm_m2": 10.7, "resistivity_times_mean_free_path_along_worst_axis_1e-16_ohm_m2": 11.1}, "structure": {"cell": {"a": 4.193, "c": 12.579}, "sites": [["Y", "2g", 0, 0, 0.3284], ["Sc", "1a", 0, 0, 0], ["Ga", "1c", 0.5, 0.5, 0], ["Ga", "2e", 0, 0.5, 0.5], ["Ga", "2h", 0.5, 0.5, 0.3338], ["Ga", "4i", 0, 0.5, 0.1579]], "relaxed_in": "r²SCAN", "starting_structure": "a calculated one from the Alexandria database"}, "ground_state": {"method": "r²SCAN", "program": "dft", "energy_above_hull_meV_per_atom": 39, "magnetic_order": "none"}, "notes_on_the_results": {"notes": ["The plasma frequency is 6.39 eV in the ab plane and 6.36 along c, with a root mean square of 6.38. On their own k-mesh, these sums have 0.42 states per eV and atom at the Fermi level.", "The resistivity times λ is 10.7 × 10⁻¹⁶ Ω m² in the ab plane and 11.1 along c, with a harmonic mean of 10.8."]}, "run_times": {"this_property": ["r²SCAN single point with band energies (12 atoms, 196 k-points, bands at 45 k-points): 20 s on 4 vCPUs (AMD EPYC).", "r²SCAN single point with band energies, 18 runs (12 atoms, 196 k-points): from 9 s (bands at 105 k-points) to 56 s (bands at 2,070 k-points) on 16 vCPUs (AMD EPYC), summing to 10 min.", "BoltzTraP2, band interpolation and Boltzmann transport, 5 runs (12 atoms): from 8 s (6 bands, 45 irreducible k-points) to 24 s (7 bands, 1,496 irreducible k-points) on 4 vCPUs (Intel Xeon), summing to 69 s.", "BoltzTraP2, band interpolation and Boltzmann transport, 2 runs (12 atoms, 7 bands): 83 s (4,140 irreducible k-points) and 10 min (11,264 irreducible k-points) on 32 vCPUs (Intel Xeon).", "Together these used 8.9 vCPU-hours."]}}